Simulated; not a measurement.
{"formula": "CuGe2P3", "space_group": "Cc", "property": "lattice thermal conductivity", "of": {"temperature_K": 300}, "method": {"name": "the phonons' Boltzmann equation with three-phonon, four-phonon and isotope scattering, and wave-like tunnelling between branches, on forces from r²SCAN", "program": "The DFT code, phono3py 4.13 and FourPhonon 1.3, with our own scripts for the force constants", "known_error": "In our test of r²SCAN near 300 K on 44 crystals that are bonded in three dimensions, it lay typically 13% above single crystals' measured values and 50% above polycrystals', and one in ten was off by a factor of 2."}, "notes": ["The conductivity is a mean over directions, for the perfect lattice as it is at 0 K, whether or not that survives to this temperature.", "The force constants were fitted to the forces in 142 randomly displaced supercells, with Born charges found by perturbation theory with r²SCAN.", "The strongest bonds set the cubic forces' share, which says little of a loosely held atom.", "The carriers' medians are weighted by the heat that each mode carries, and that of the free path needn't be the product of the other two. These medians follow whichever modes still carry the heat, so more scattering can raise them.", "Branches are counted from the lowest at each wavevector.", "The phonons' mesh has 810 wavevectors, and a listed mode's share of the heat is that of all its equivalent wavevectors together. The modes nearest Γ also stand for the longer waves that the mesh misses, so their shares, and those of the lowest frequencies, depend on the mesh.", "Tunnelling between branches is in the conductivity, and is left out of the shares of the heat and of the medians.", "The grains' walls are taken to scatter every phonon. The values by axis within one grain include tunnelling.", "This cell is nearly made up of copies of a smaller one, whose branches it folds together, so tunnelling's share isn't settled. In our test, on structures that a learned potential relaxed and with its forces, practically pure MgO, Si and AlN in cells of 16 to 64 atoms got 11 to 25% less conductivity than in their own cells, and up to 22% of it counted as tunnelling, against under 1%.", "The crystal is taken as perfectly ordered, and any mixing of its elements on one kind of site, as in a solid solution, would usually lower the conductivity, and greatly if their masses differ widely.", "An element's sites are numbered in the order in which the structure lists them.", "Wavevectors q are in the reciprocal axes of the conventional cell."], "caution": "The crystal's structure or ground state is in some doubt; see the notes after the results.", "values": {"conductivity_W_per_m_K": 38, "conductivity_by_axis_W_per_m_K": {"a": 40, "b": 36, "c": 38}, "isotopically_pure_conductivity_W_per_m_K": 41, "conductivity_in_100_nm_grains_W_per_m_K": 12, "conductivity_by_axis_within_one_100_nm_grain_W_per_m_K": {"a": 12, "b": 11, "c": 12}, "frequency_below_which_heat_is_carried_in_100_nm_grains_cm-1": {"50%": 86, "90%": 140}, "percent_of_heat_by_the_lowest_three_branches_in_100_nm_grains": 59, "lattice_thermal_diffusivity_mm2_per_s": 20, "isochoric_heat_capacity_MJ_per_m3_K": 1.9, "heat_carriers": {"median_free_path_nm": 300, "median_speed_km_per_s": 3.1, "median_lifetime_ps": 89, "percent_of_heat_capacity_that_carries_half_the_heat": 1.2}, "frequency_below_which_heat_is_carried_cm-1": {"50%": 64, "90%": 105}, "percent_of_heat_by_frequency_cm-1": {"0 to 20": 5, "20 to 40": 17, "40 to 60": 25, "60 to 80": 25, "80 to 100": 16, "100 to 120": 6, "120 to 140": 2, "over 140": 4}, "percent_of_heat_by_branch": {"1": 33, "2": 27, "3": 22, "4": 4, "5": 3, "6": 1, "7 to 36": 8}, "modes_that_carry_the_most_heat": [{"branch": 3, "at": "q = (1/9, 0, −1/9)", "equivalent_wavevectors": 2, "frequency_cm-1": 40, "speed_km_per_s": 5.7, "lifetime_ps": 330, "percent_of_heat": 2.4}, {"branch": 1, "at": "q = (0, 1/5, 0)", "equivalent_wavevectors": 2, "frequency_cm-1": 18, "speed_km_per_s": 3.0, "lifetime_ps": 980, "percent_of_heat": 1.9}, {"branch": 3, "at": "q = (1/9, 1/5, 0)", "equivalent_wavevectors": 4, "frequency_cm-1": 51, "speed_km_per_s": 6.0, "lifetime_ps": 140, "percent_of_heat": 1.8}, {"branch": 3, "at": "q = (0, 1/5, 0)", "equivalent_wavevectors": 2, "frequency_cm-1": 37, "speed_km_per_s": 6.2, "lifetime_ps": 200, "percent_of_heat": 1.7}, {"branch": 3, "at": "q = (0, 1/5, 1/9)", "equivalent_wavevectors": 4, "frequency_cm-1": 51, "speed_km_per_s": 5.9, "lifetime_ps": 130, "percent_of_heat": 1.6}, {"branch": 3, "at": "q = (0, 0, 1/9)", "equivalent_wavevectors": 2, "frequency_cm-1": 39, "speed_km_per_s": 6.4, "lifetime_ps": 180, "percent_of_heat": 1.5}, {"branch": 3, "at": "q = (1/9, 0, 0)", "equivalent_wavevectors": 2, "frequency_cm-1": 39, "speed_km_per_s": 6.5, "lifetime_ps": 170, "percent_of_heat": 1.5}, {"branch": 1, "at": "q = (0, 1/5, 1/9)", "equivalent_wavevectors": 4, "frequency_cm-1": 28, "speed_km_per_s": 3.8, "lifetime_ps": 250, "percent_of_heat": 1.3}], "heat_capacity_weighted_anharmonic_linewidth_percent_of_frequency": 0.69, "cubic_forces_at_classical_thermal_displacements_percent_of_harmonic": 16, "four_phonon_percent_of_heat_carrying_phonons_scattering": 9, "tunnelling_percent_of_conductivity": null}, "measured": ["Measured on CuGe2P3 (phase not stated): thermal conductivity 3.76 W/(m K) (300 K)."], "structure": {"cell": {"a": 6.535, "b": 11.348, "c": 6.549, "beta": 109.2}, "sites": [["Cu", "4a", 0, 0.0843, 0], ["Ge", "4a", 0.0035, 0.2477, 0.4945], ["Ge", "4a", 0.4824, 0.0823, 0.493], ["P", "4a", 0.1103, 0.078, 0.3638], ["P", "4a", 0.1195, 0.2469, 0.8781], ["P", "4a", 0.1354, 0.4179, 0.3748]], "relaxed_in": "r²SCAN", "starting_structure": "a calculated one from the Alexandria database"}, "ground_state": {"method": "r²SCAN", "program": "dft", "energy_above_hull_meV_per_atom": 0, "magnetic_order": "none"}, "notes_on_the_results": {"notes": ["The conductivity would be 10% higher without four-phonon scattering, and 1% lower in the relaxation-time approximation.", "Our own correction for the longest sound waves, which phono3py's mesh samples poorly, gives 11% of the conductivity.", "By the fitted force constants, the lowest optical mode at Γ is 82 cm⁻¹, moving the atoms mostly along b, with 43% of its kinetic energy on Ge (22% on Ge1 and 21% on Ge2), 31% on Cu and 27% on P (11% on P1); and the lowest mode of the waves that double the cell, at q = (0, 0, 1/2), is 66 cm⁻¹, with 46% of its kinetic energy on Ge (23% on Ge1 and 23% on Ge2), 28% on P and 26% on Cu. A mode can be low because its atoms are heavy, so these shares needn't show which atom is held most loosely.", "A separate calculation of its harmonic spectrum, by frozen waves, found no imaginary mode at its own wavevectors.", "The remaining notes are on the crystal's structure and ground state.", "In r²SCAN, a gap as narrow as this crystal's is often half the real one, or less."]}, "run_times": {"this_property": ["Drawing of randomly displaced supercells: 1 s on 4 vCPUs (AMD EPYC).", "r²SCAN single point, 146 runs: from 12 s (36 atoms, 24 k-points) to 50 s (60 atoms, 24 k-points) on 16 vCPUs, summing to 62 min.", "r²SCAN DFPT permittivity and Born charges with their ground state (12 atoms, 192 k-points, 1,300-point k-mesh for the density and further k-points of its own for the field's response): 7.4 min on 16 vCPUs (AMD EPYC).", "phono3py and FourPhonon, phonon Boltzmann transport with three-phonon scattering and randomly sampled four-phonon processes, after a fit of force constants to given forces (12 atoms, 810 three-phonon q-points): 8.7 min on 16 vCPUs (AMD EPYC).", "Together these used 21 vCPU-hours."]}}